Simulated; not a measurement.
{"formula": "LiNbO3", "space_group": "R3c", "property": "a dopant's or impurity's charge states, levels and formation energy", "of": {"defect": "Se on O's site"}, "series": ["Guests on O's site in LiNbO3 (R3c)", "Se on O's site in different crystals"], "results": {"r²SCAN": {"method": {"name": "r²SCAN supercell at one k-point, searched from several starting structures in PBEsol, with more supplied afterwards, corrected for its size, and set against HSE06's band edges, with the energies of the states that are stable or nearly so from a larger supercell of 190 atoms", "program": "VASP 6.6.1 for the supercells and the alignment of the band edges, and our DFT code for the host's permittivities, gap in HSE06 and competing phases, with our own scripts for the search, the relaxations and the size correction", "known_error": "As it's run here, against 16 measured levels of s and p elements on a site (12 in Si or Ge), this method was 0.09 eV off on average, or 7% of the gap (34% at worst), where guessing mid-gap is 31% off. That passed our mark. It gave no value for 2 more. The tests of the method as it's run here weren't blind: the calculation, and our rules for which values count, were refined after results on those cases had been seen, though nothing was fitted to them. Formation energies were checked only for 8 interstitial 3d metals in Si, and were 0.43 eV (16%) from measured ones on average, and mostly too low.", "formation_energies": "They are VASP's, all lowered by 0.17 eV, which is our DFT code's difference from it on single points at a charge of +2, each with its own elements. That is because VASP's PAW files here are lighter. At a charge of −1 the shifted energy still lies about 0.13 eV below our DFT code's."}, "values": {"host_band_gap_in_HSE06_eV": 5.03, "stable_charges": [6, 4, 2, 0], "further_charges_may_be_stable": true, "transition_levels": [{"charges": "+6/+4", "above_valence_band_eV": 2.33, "below_conduction_band_eV": 2.7}, {"charges": "+4/+2", "above_valence_band_eV": 2.36, "below_conduction_band_eV": 2.67}, {"charges": "+2/0", "above_valence_band_eV": 2.85, "below_conduction_band_eV": 2.18}], "formation_energy_with_fermi_level_at_valence_band_top_eV": {"+6": -12.48, "+5": -9.51, "+4": -7.81, "+3": -4.92, "+2": -3.09, "+1": -0.04, "0": 2.62}, "formation_energy_with_fermi_level_in_mid_gap_eV": 1.94, "growth_for_these_energies": {"favours_the_defect": "most", "chemical_potentials_from_elements_at_0_K_eV": {"Se": -0.1, "O": -3.02}, "in_equilibrium_with": ["solid Nb₂Se₉ from the Materials Project", "solid LiNb₄Se₈ (structure by analogy)", "solid Li₂Se from the Materials Project"]}}, "bader_charges": {"method": "Bader's partition of r²SCAN's density in our DFT code, on VASP's structures and spins, in units of e. They are usually much smaller than formal charges.", "by_the_cell's_charge": {"+6": {"guest": 2.12, "atom_that_it_replaces": -1.26, "nearest_neighbours": [{"element": "O", "count": 4, "mean_charge": -1.2, "in_the_perfect_crystal": -1.26}]}, "+4": {"guest": 1.01, "atom_that_it_replaces": -1.26, "nearest_neighbours": [{"element": "O", "count": 2, "mean_charge": -1.18, "in_the_perfect_crystal": -1.26}]}, "+2": {"guest": 0.0, "atom_that_it_replaces": -1.26, "nearest_neighbours": [{"element": "O", "count": 1, "mean_charge": -1.18, "in_the_perfect_crystal": -1.26}]}, "0": {"guest": -0.91, "atom_that_it_replaces": -1.26, "nearest_neighbours": [{"element": "Li", "count": 2, "mean_charge": 0.89, "in_the_perfect_crystal": 0.91}, {"element": "Nb", "count": 2, "mean_charge": 2.69, "in_the_perfect_crystal": 2.87}]}, "−1": {"guest": -0.94, "atom_that_it_replaces": -1.26, "nearest_neighbours": [{"element": "Li", "count": 2, "mean_charge": 0.89, "in_the_perfect_crystal": 0.91}, {"element": "Nb", "count": 2, "mean_charge": 2.66, "in_the_perfect_crystal": 2.87}]}}}, "second_code": {"method": "Our DFT code repeated the stable states in r²SCAN as single points on VASP's structures and spins, with its own PAW files and its own energies of the elements. It then searched each for a lower electronic state, with the spin free and the atoms held. The structures, the band edges, any change in a larger supercell and any hydrogen-like estimate are taken from the first calculation, so those aren't checked.", "levels_above_valence_band": {"(+6/+4)": {"VASP_eV": 2.33, "dft_eV": 2.34, "difference_as_percent_of_the_gap": 0.0}, "(+4/+2)": {"VASP_eV": 2.36, "dft_eV": 2.42, "difference_as_percent_of_the_gap": 1.2}, "(+2/0)": {"VASP_eV": 2.85, "dft_eV": 2.89, "difference_as_percent_of_the_gap": 0.8}}, "formation_energy_from_the_elements_in_mid_gap": {"VASP_eV": 5.03, "dft_eV": 4.86, "difference_as_percent": -3.3}, "search_by_charge": {"+6": "It found no state more than 0.05 eV lower.", "+4": "It found no state more than 0.05 eV lower.", "+2": "It found no state more than 0.05 eV lower.", "0": "It found no state more than 0.05 eV lower.", "−1": "It found no state more than 0.05 eV lower."}}, "g0w0": {"method": "Our DFT code ran G₀W₀ from r²SCAN, without spin–orbit coupling, on the host's own cell, with a k-mesh of 3×3×3, and on the defect's closed shells, with the supercell's 80 sites and one k-point. A closed shell's quasiparticle gives the level with the atoms held, and our own code corrects that for the cell's size, taking its charge as a point. VASP's energy of the relaxation that follows is added where an electron leaves, and subtracted where one arrives. A level that takes several electrons at once is the mean of its steps. These levels weren't converged in the cell's size or checked against measurements, and a d or f level can depend strongly on the functional from which G₀W₀ starts.", "host's_gap_eV": 5.3, "levels": {"(+2/0)": {"r²SCAN's_level_as_percent_of_HSE06's_gap": 57, "G₀W₀'s_level_above_its_valence_band_eV": 3.0, "as_percent_of_its_gap": 57, "steps": [{"from_charge": 2, "to_charge": 1, "G₀W₀'s_level_with_the_atoms_held_eV": 4.6, "r²SCAN's_relaxation_energy_eV": 1.26, "change_in_a_larger_supercell_eV": -0.07}, {"from_charge": 0, "to_charge": 1, "G₀W₀'s_level_with_the_atoms_held_eV": 1.81, "r²SCAN's_relaxation_energy_eV": 0.97, "change_in_a_larger_supercell_eV": -0.06}]}}}}, "HSE06": {"method": {"name": "HSE06 supercell at one k-point, with the atoms relaxed from where r²SCAN left them after a search in PBEsol, and from the structures that were supplied afterwards, and corrected for its size, with r²SCAN's changes of energy in a larger supercell of 190 atoms", "program": "Our DFT code, after the semilocal runs in VASP 6.6.1, with our own scripts for the search, the relaxations and the size correction", "known_error": "As it's run here, against 18 measured levels of s and p elements on a site (13 in Si or Ge), this method was 0.08 eV off on average, or 9% of the gap (36% at worst), and mostly too high, where guessing mid-gap is 32% off. That passed our mark. The tests of the method as it's run here weren't blind: the calculation, and our rules for which values count, were refined after results on those cases had been seen, though nothing was fitted to them."}, "values": {"host_band_gap_eV": 5.13, "stable_charges": [6, 4, 2, 0], "further_charges_may_be_stable": true, "transition_levels": [{"charges": "+6/+4", "above_valence_band_eV": 2.45, "below_conduction_band_eV": 2.68}, {"charges": "+4/+2", "above_valence_band_eV": 2.49, "below_conduction_band_eV": 2.64}, {"charges": "+2/0", "above_valence_band_eV": 3.0, "below_conduction_band_eV": 2.13}]}}, "DD-RSH-CAM": {"method": {"name": "DD-RSH-CAM supercell at one k-point, with the atoms relaxed from where r²SCAN left them after a search in PBEsol, and from the structures that were supplied afterwards, and corrected for its size, with r²SCAN's changes of energy in a larger supercell of 190 atoms", "program": "Our DFT code, after the semilocal runs in VASP 6.6.1, with our own scripts for the search, the relaxations and the size correction", "known_error": "As it's run here, against 16 measured levels of s and p elements on a site (13 in Si or Ge), this method was 0.10 eV off on average, or 10% of the gap (42% at worst), and mostly too high, where guessing mid-gap is 31% off. That passed our mark. It gave no value for 2 more. The tests of the method as it's run here weren't blind: the calculation, and our rules for which values count, were refined after results on those cases had been seen, though nothing was fitted to them."}, "values": {"host_band_gap_eV": 6.19, "stable_charges": [6, 4, 2, 0], "further_charges_may_be_stable": true, "transition_levels": [{"charges": "+6/+4", "above_valence_band_eV": 3.21, "below_conduction_band_eV": 2.99}, {"charges": "+4/+2", "above_valence_band_eV": 3.24, "below_conduction_band_eV": 2.95}, {"charges": "+2/0", "above_valence_band_eV": 3.72, "below_conduction_band_eV": 2.48}]}}}, "formation_energy_from_the_elements_in_mid_gap": {"about": "The guest comes from its element at 0 K, and any atom that it replaces returns to its own, so no compound limits their chemical potentials. The Fermi level is in the middle of HSE06's gap, and each method has its own lowest charge there. The elements have r²SCAN's structures and magnetic orders in each method, but for weak moments and moves worth under 0.05 eV, and any change that r²SCAN found in a larger supercell is added in each. Unless it's noted otherwise, the r²SCAN and rev-vdW-DF2 values are VASP's, shifted by our DFT code's difference from it on single points in r²SCAN. The HSE06 value comes from the same code and supercells as its levels, with no dispersion forces. The rev-vdW-DF2 value comes from single points in VASP on r²SCAN's structures and spins, at each charge within 0.5 eV of the lowest in r²SCAN. HSE06's and rev-vdW-DF2's formation energies haven't been checked against measurements.", "r²SCAN": {"program": "VASP, shifted towards our DFT code", "charge": 2, "energy_eV": 4.86}, "HSE06": {"program": "our DFT code", "charge": 2, "energy_eV": 4.53, "by_charge_with_fermi_level_at_valence_band_top_eV": {"+6": -10.49, "+4": -5.58, "+2": -0.6, "0": 5.41}}, "rev-vdW-DF2": {"program": "VASP, shifted towards our DFT code", "charge": 2, "energy_eV": 4.85}, "agreement": {"on_the_sign": "they agree", "spread_eV": 0.33, "spread_as_percent_of_the_mean_size": 7}}, "explaining_quantities": {"about": "These are for the first supercell, and the charges that came out stable, except those whose energy is only an estimate. Each functional relaxes from the last one's structure, and stops once it's predicted to gain under 8 meV more (16 in r²SCAN, after its first step), so distances may be a few hundredths of an Å off its own minimum, or still the last one's. One k-point can split bonds that should be equal, by as much as 6% for a soft centre in a narrow gap, and so a splitting of that size doesn't show a real distortion. A guest's move off its site may be false too. Orbitals are Kohn–Sham ones at the supercell's one k-point, which misses the band edges, and count from that functional's own valence-band top with no correction for the cell's charge, so they aren't transition levels. The nearest atoms needn't all be bonded.", "host_band_edges_on_r²SCAN's_structure_with_the_mean_potentials_aligned": {"r²SCAN": {"valence_band_top_eV": 0.0, "conduction_band_bottom_eV": 3.94}, "HSE06": {"valence_band_top_eV": -0.71, "conduction_band_bottom_eV": 4.32}}, "host_static_permittivity_in_r²SCAN_principal_values": [24.3, 39.6, 39.6], "r²SCAN": {"moments_and_shares": "within VASP's atomic spheres", "nearest_atoms_of_the_replaced_atom_Å": {"Nb": [1.9, 2.14], "Li": [2.03, 2.23]}, "by_charge": {"+6": {"nearest_atoms_Å": {"O": [1.83, 1.85, 2.17, 2.27]}, "guest_off_its_site_Å": 2.11, "largest_move_of_a_host_atom_Å": 3.02, "the_cell's_moment_μB": 0, "highest_filled_orbital": {"eV": 0.67, "percent_on_the_guest": 14}, "lowest_empty_orbital": {"eV": 3.52, "percent_on_the_guest": 0}}, "+4": {"nearest_atoms_Å": {"O": [1.86, 2.28], "Li": [2.28]}, "guest_off_its_site_Å": 1.63, "largest_move_of_a_host_atom_Å": 1.63, "the_cell's_moment_μB": 0, "highest_filled_orbital": {"eV": 1.08, "percent_on_the_guest": 33}, "lowest_empty_orbital": {"eV": 3.44, "percent_on_the_guest": 3}}, "+2": {"nearest_atoms_Å": {"O": [1.85], "Li": [2.28, 2.55], "Nb": [2.56]}, "guest_off_its_site_Å": 0.66, "largest_move_of_a_host_atom_Å": 0.7, "the_cell's_moment_μB": 0, "highest_filled_orbital": {"eV": 1.11, "percent_on_the_guest": 44}, "lowest_empty_orbital": {"eV": 3.49, "percent_on_the_guest": 9}}, "0": {"nearest_atoms_Å": {"Li": [2.27, 2.46], "Nb": [2.37, 2.48]}, "guest_off_its_site_Å": 0.38, "largest_move_of_a_host_atom_Å": 0.55, "the_cell's_moment_μB": 0, "highest_filled_orbital": {"eV": 1.66, "percent_on_the_guest": 51}, "lowest_empty_orbital": {"eV": 3.86, "percent_on_the_guest": 1}}, "-1": {"is_settled": false, "nearest_atoms_Å": {"Li": [2.26, 2.5], "Nb": [2.39, 2.46]}, "guest_off_its_site_Å": 0.44, "largest_move_of_a_host_atom_Å": 0.63, "the_cell's_moment_μB": 1, "moment_on_the_guest_μB": 0.0, "highest_filled_orbital": {"eV": 3.46, "percent_on_the_guest": 1}, "lowest_empty_orbital": {"eV": 3.81, "percent_on_the_guest": 1}}}}, "HSE06": {"moments_and_shares": "Hirshfeld's and Voronoi's, in our DFT code", "nearest_atoms_of_the_replaced_atom_Å": {"Nb": [1.86, 2.14], "Li": [2.06, 2.25]}, "by_charge": {"+6": {"nearest_atoms_Å": {"O": [2.32]}, "guest_off_its_site_Å": 2.19, "largest_move_of_a_host_atom_Å": 3.03, "the_cell's_moment_μB": 0, "highest_filled_orbital": {"eV": 0.56, "percent_on_the_guest": 13}, "lowest_empty_orbital": {"eV": 4.79, "percent_on_the_guest": 0}}, "+4": {"nearest_atoms_Å": {"O": [2.41], "Li": [2.28]}, "guest_off_its_site_Å": 1.63, "largest_move_of_a_host_atom_Å": 1.58, "the_cell's_moment_μB": 0, "highest_filled_orbital": {"eV": 1.21, "percent_on_the_guest": 36}, "lowest_empty_orbital": {"eV": 4.71, "percent_on_the_guest": 5}}, "+2": {"nearest_atoms_Å": {"O": [1.83], "Li": [2.28, 2.56], "Nb": [2.57]}, "guest_off_its_site_Å": 0.72, "largest_move_of_a_host_atom_Å": 0.69, "the_cell's_moment_μB": 0, "highest_filled_orbital": {"eV": 1.41, "percent_on_the_guest": 48}, "lowest_empty_orbital": {"eV": 4.83, "percent_on_the_guest": 10}}, "0": {"nearest_atoms_Å": {"Li": [2.27, 2.46], "Nb": [2.39, 2.49], "O": [2.82, 2.83]}, "guest_off_its_site_Å": 0.42, "largest_move_of_a_host_atom_Å": 0.55, "the_cell's_moment_μB": 0, "highest_filled_orbital": {"eV": 2.08, "percent_on_the_guest": 54}, "lowest_empty_orbital": {"eV": 5.2, "percent_on_the_guest": 2}}, "-1": {"is_settled": false, "nearest_atoms_Å": {"Li": [2.26, 2.49], "Nb": [2.42, 2.49]}, "guest_off_its_site_Å": 0.49, "largest_move_of_a_host_atom_Å": 0.62, "the_cell's_moment_μB": 1, "moment_on_the_guest_μB": 0.01, "highest_filled_orbital": {"eV": 4.27, "percent_on_the_guest": 1}, "lowest_empty_orbital": {"eV": 5.04, "percent_on_the_guest": 1}}}}, "DD-RSH-CAM": {"moments_and_shares": "Hirshfeld's and Voronoi's, in our DFT code", "nearest_atoms_of_the_replaced_atom_Å": {"Nb": [1.85, 2.13], "Li": [2.08, 2.25]}, "by_charge": {"+6": {"nearest_atoms_Å": {"O": [1.73, 2.4]}, "guest_off_its_site_Å": 2.22, "largest_move_of_a_host_atom_Å": 3.04, "the_cell's_moment_μB": 0, "highest_filled_orbital": {"eV": 0.62, "percent_on_the_guest": 16}, "lowest_empty_orbital": {"eV": 5.85, "percent_on_the_guest": 0}}, "+4": {"nearest_atoms_Å": {"O": [2.46], "Li": [2.28]}, "guest_off_its_site_Å": 1.64, "largest_move_of_a_host_atom_Å": 1.55, "the_cell's_moment_μB": 0, "highest_filled_orbital": {"eV": 1.48, "percent_on_the_guest": 40}, "lowest_empty_orbital": {"eV": 5.8, "percent_on_the_guest": 4}}, "+2": {"nearest_atoms_Å": {"O": [1.8], "Li": [2.28, 2.56], "Nb": [2.58]}, "guest_off_its_site_Å": 0.76, "largest_move_of_a_host_atom_Å": 0.71, "the_cell's_moment_μB": 0, "highest_filled_orbital": {"eV": 1.71, "percent_on_the_guest": 50}, "lowest_empty_orbital": {"eV": 5.92, "percent_on_the_guest": 8}}, "0": {"nearest_atoms_Å": {"Li": [2.28, 2.46], "Nb": [2.42, 2.48], "O": [2.82, 2.82]}, "guest_off_its_site_Å": 0.44, "largest_move_of_a_host_atom_Å": 0.56, "the_cell's_moment_μB": 0, "highest_filled_orbital": {"eV": 2.44, "percent_on_the_guest": 57}, "lowest_empty_orbital": {"eV": 6.28, "percent_on_the_guest": 1}}, "-1": {"is_settled": false, "nearest_atoms_Å": {"Li": [2.27, 2.49], "Nb": [2.43, 2.48]}, "guest_off_its_site_Å": 0.5, "largest_move_of_a_host_atom_Å": 0.63, "the_cell's_moment_μB": 1, "moment_on_the_guest_μB": 0.01, "highest_filled_orbital": {"eV": 4.71, "percent_on_the_guest": 1}, "lowest_empty_orbital": {"eV": 6.11, "percent_on_the_guest": 1}}}}}, "structure": {"host": {"relaxed_in": "r²SCAN", "relaxed_by": "our DFT code", "cell": {"a": 5.138, "c": 13.884}, "sites": [["Li", "6a", 0, 0, 0], ["Nb", "6a", 0, 0, 0.2181], ["O", "18b", 0.0448, 0.3435, 0.2812]], "starting_structure": "a measured one from the Crystallography Open Database"}, "defect_in_r²SCAN": {"supercell_vectors_Å": [[-5.138, -8.899, 0.0], [-10.275, 0.0, 0.0], [-5.138, -2.966, -9.256]], "the_16_nearest_atoms_from_the_guest_by_charge_Å": {"+6": [["O", 0.91, 1.05, 1.18], ["O", -0.78, 1.47, -0.77], ["O", -1.4, -0.04, 1.2], ["O", 0.66, -1.54, 1.39], ["O", 2.05, 0.09, -0.97], ["O", -1.0, -1.96, -0.88], ["Nb", 0.04, -0.26, 3.0], ["Li", -2.56, -1.63, 0.49], ["Nb", -2.73, 1.46, 0.45], ["Nb", 2.91, 1.14, 0.57], ["O", -3.09, -0.13, -0.9], ["Nb", 0.01, -3.22, 0.52], ["O", 1.56, -2.92, -0.86], ["Li", 0.02, 2.75, 2.04], ["O", 0.71, 1.38, -3.13], ["Nb", -0.23, 2.89, -2.11]], "+4": [["O", 1.35, 0.57, 1.03], ["O", 0.82, -1.21, -1.15], ["O", -1.05, 1.66, 1.15], ["Li", -0.32, 0.9, -2.07], ["O", -2.12, 0.65, -1.29], ["O", 0.9, 2.24, -1.32], ["Nb", -0.03, -2.79, 0.05], ["Nb", -0.12, 0.67, 2.75], ["O", -1.68, -2.19, -1.1], ["Li", 2.4, -0.97, 1.85], ["O", 1.48, -2.58, 1.14], ["Nb", 2.47, 2.23, 0.07], ["O", 3.06, 0.62, -1.22], ["Nb", -2.77, 2.01, 0.2], ["Nb", 2.6, -0.9, -2.23], ["O", 0.8, -0.82, 3.38]], "+2": [["O", -0.36, 1.02, -1.5], ["Li", -1.91, -0.28, 1.21], ["Li", 1.55, 1.36, -1.49], ["Nb", 1.47, -1.94, -0.79], ["Nb", 1.29, 1.5, 1.82], ["O", -0.26, -1.68, -2.19], ["O", -2.38, 1.55, 0.35], ["O", 0.32, 2.82, 0.46], ["O", -0.65, -1.46, 2.51], ["O", 0.3, -2.96, 0.29], ["O", -2.3, -1.9, 0.32], ["O", 2.2, -0.38, -2.03], ["O", -0.35, 1.26, 2.73], ["O", 2.77, 1.53, 0.27], ["Nb", -1.32, 2.9, -0.49], ["Nb", -1.33, -0.35, -2.98]], "0": [["Li", -2.04, -0.2, 0.97], ["Nb", 1.18, -1.86, -0.9], ["Li", 1.13, 1.37, -1.71], ["Nb", 1.08, 1.48, 1.68], ["O", -0.5, -1.54, -2.34], ["O", 0.12, 2.85, 0.22], ["O", -0.86, 1.51, -2.29], ["O", -0.56, 1.31, 2.58], ["O", -0.9, -1.51, 2.42], ["O", 1.99, -0.33, -2.25], ["O", -2.58, 1.57, 0.14], ["O", 2.62, 1.55, 0.15], ["O", 0.07, -3.05, 0.08], ["O", -2.47, -1.83, 0.1], ["O", 2.04, 0.05, 2.45], ["O", 2.76, -1.74, 0.1]], "-1, not settled": [["Li", -2.05, -0.24, 0.93], ["Nb", 1.28, -1.78, -0.96], ["Nb", 1.19, 1.46, 1.58], ["Li", 1.2, 1.35, -1.72], ["O", -0.45, -1.52, -2.38], ["O", -0.77, 1.51, -2.32], ["O", 0.19, 2.87, 0.18], ["O", -0.47, 1.33, 2.57], ["O", -2.52, 1.58, 0.1], ["O", -0.87, -1.52, 2.42], ["O", 0.14, -2.99, 0.06], ["O", -2.41, -1.84, 0.04], ["O", 2.04, -0.32, -2.26], ["O", 2.68, 1.57, 0.14], ["O", 2.12, 0.03, 2.41], ["Nb", -1.42, 2.87, -0.77]]}}}, "notes": {"on all the methods": ["Charges from +6 to −2 were calculated, in a supercell of 80 atoms whose images lie 10.3 Å apart. There, at one mean-value k-point, away from Γ, VASP relaxed 131 defect structures with PBEsol, and then, with r²SCAN, the best at each charge that the defect held. A relaxation stops, often at its first step in the second functional, once it is predicted to gain under 4 meV more in the first or 8 meV in the second (16 after its first step), and that gain is counted. One that runs out of steps may have up to 50 meV left. The size correction (after Kumagai and Oba) uses a static permittivity of 24 to 40 by axis. Of the structures in PBEsol, 44 began from random distortions, at charges of +4, +2, +1, 0 and −1, and three of these came to no usable end. Where PBEsol left other forms near the best there, the lowest few were relaxed in r²SCAN too. Last, ten in PBEsol began from the best structure of a nearby charge. That stage found no clearly lower state that is counted. Since the first supercell's size can decide between close structures, three more of them, at a charge of +4, were relaxed in r²SCAN in a larger one too. No clearly lower state came of that. After all that, two more structures were supplied, since earlier runs suggested a lower state or a further stable charge. At +6 there was one that this study's own search had found and set aside, since atoms that it pushes outwards end in the far half of the first supercell. At +5 there was one that we had relaxed in PBEsol from the structure at the next charge. Each was relaxed in r²SCAN in the first supercell and, if it was sound there, in the larger one, which decides. At +6 and +5 it gave the only state that the defect holds by itself in r²SCAN. A form that had been set aside was also relaxed in PBEsol at any nearby charges that the defect held, and was supplied there only if it then seemed likely to win. At +6 one Li that has left its site ends 4.9 Å from the defect's centre in the first supercell. Such a form may be two defects that would part further in a crystal, and the size correction takes its charge as one point, so its energy is less sure than usual.", "At a charge of +6 it has moved so far that it is really an interstitial beside a vacancy.", "An electron that might trap itself beside it wasn't sought.", "Only the nearest neighbours are listed, so longer bonds may be left out.", "Every value leaves out spin–orbit coupling, which in r²SCAN narrows the host's gap by 0.04 eV (1%).", "The host was relaxed with its symmetry kept. On a coarser k-mesh that both codes took, VASP's gap with the supercell's PAW files differs from our DFT code's in HSE06 by −0.108 eV (−2.2%), and in DD-RSH-CAM by −0.125 eV (−2.1%). The conduction-band bottom is set by our DFT code's gap, so depths below it from VASP's cells would change by as much against VASP's own.", "DD-RSH-CAM's share of exact exchange comes from the electronic permittivity in r²SCAN, and wasn't made self-consistent. Fitted to the screening in the random-phase approximation on r²SCAN's bands, its inverse range is 1.40 Å⁻¹.", "The search can still miss a lower structure. In 91 settled defects of a random sample, twelve further random starting structures at each charge that they held lowered the least energy at some Fermi level by over 0.1 eV in 11, in r²SCAN's first supercell. The median of those falls was 0.4 eV (17% of the gap), and the largest 1.9 eV. Counting unstable charges too, 27 of 424 states fell by over 0.1 eV. This record's values include no such further random structures.", "To scale any error here, 0.1 eV is 2% of this crystal's gap in HSE06. The tests and other runs of ours that the methods' notes cite mostly used earlier builds of the programs."], "on r²SCAN": ["Aligned by the mean electrostatic potential, HSE06's valence-band top lies 0.71 eV below r²SCAN's, and its conduction-band bottom 0.38 eV above r²SCAN's, whose gap is 3.94 eV with the supercell's settings. Unless it is said below, a deep level stays put while those edges move, so its depth changes by that edge's shift.", "With r²SCAN, VASP also relaxed the states that are stable or nearly so in a larger supercell, of 190 atoms whose images lie 13.7 Å apart, and corrected them likewise. That changed their energies by +0.47 eV at +6, +0.15 eV at +5, +0.18 eV at +4, +0.09 eV at +3, +0.05 eV at +2, −0.02 eV at +1, −0.08 eV at 0 and −0.09 eV at −1. The results include those changes, while the structures and the relaxation that follows a capture are the first cell's. Any other charge takes the change of the nearest one that was repeated. Counting from the valence-band top, the first cell alone gave (+6/+2) at 2.45 eV; (+2/0) at 2.92 eV; (0/−1) at 4.83 eV. Not all of that is settled. A still larger cell might move (+6/+4) by up to as much again, either way.", "The level (+6/+4) takes more than one electron at once (negative U), and there the charge +5 lies 0.63 eV higher. The level (+4/+2) takes more than one electron at once (negative U), and there the charge +3 lies 0.53 eV higher. The level (+2/0) takes more than one electron at once (negative U), and there the charge +1 lies 0.19 eV higher. At a charge of −1 the electron has a wide orbital made of the band's own states, so that electron's energy is counted from the conduction-band bottom, and moves with it from r²SCAN to HSE06.", "At a charge of 0, it has 2 Li at 2.27 to 2.46 Å and 2 Nb at 2.37 to 2.48 Å, where O had 2 Nb at 1.88 to 2.14 Å and 2 Li at 2.05 to 2.24 Å, and lies 0.4 Å off the site. At a charge of −1, with one unpaired electron and 87% of the atoms' spin on eight Nb, it has 2 Li at 2.26 to 2.50 Å and 2 Nb at 2.39 to 2.46 Å, where O had 2 Nb at 1.88 to 2.14 Å and 2 Li at 2.05 to 2.24 Å, and lies 0.4 Å off the site. At a charge of +2, it has 1 O at 1.85 Å, where O had 2 Nb at 1.88 to 2.14 Å and 2 Li at 2.05 to 2.24 Å (of which 2 Li are now 2.28 to 2.55 Å away and 2 Nb are now 2.56 to 2.69 Å away), and lies 0.7 Å off the site.", "Of that relaxation, 0.35 eV is the correction for the cell's size, mostly for the ions' polarisation beyond it. The motion and its forces are only those within the cell. By the forces that set off that motion, the phonons' mean energy is 57 meV, and so the Huang–Rhys factor is 17. That makes the band 0.55 eV wide at half its height in the cold, and 0.62 eV at 300 K. The two states' parabolas cross 0.74 eV up, which is the classical barrier to capture without light. Any error in HSE06's gap passes into these energies. That isn't among the levels above, since the state at a charge of +1 misses being stable by 0.19 eV where it comes nearest. In that state, with one unpaired electron and 59% of the atoms' spin on one Se, it has 2 Li at 2.27 to 2.62 Å, 2 Nb at 2.49 to 2.56 Å and 1 O at 2.72 Å, where O had 2 Nb at 1.88 to 2.14 Å and 2 Li at 2.05 to 2.24 Å, and lies 0.5 Å off the site. Stiff modes rule the phonons' mean energy, so the Huang–Rhys factor is a lower bound. The hole is taken from its band's edge, though by this method it first traps itself in this crystal, by 0.74 eV, which would lower the zero-phonon line by as much. In our tests of an earlier version of this method in GaN, emission peaks were 0.15 to 0.9 eV too low, or 4 to 26% of its gap.", "At a charge of +6 the correction for the cell's size is 2.3 eV. It takes the charge as a point, and hasn't been tested here at so high a charge, so what rests on that state is less sure than usual. The study stops at a charge of +6, though the defect may have more electrons to lose. So a level may be missing, and the formation energy too high where the Fermi level is low.", "At a charge of −1, but for the move of the conduction-band bottom to HSE06's, electrons are bound hardly more deeply than in the perfect crystal, if at all, and may lie on the host. So that charge isn't counted. Whether a charge more negative than 0 is stable isn't known, since that turns on an energy that this method can't give.", "These numbers aren't settled, and are only for information. With the Fermi level at the valence-band top, the formation energy came out at 7.44 eV at a charge of −1. Counted from the valence-band top, the runs put the level (0/−1) at 4.82 eV.", "O₂ is taken as no richer than at 1000 K and 1 bar, and all else is at 0 K. With the Fermi level less than 2.08 eV above the valence-band top its energy is below zero, so it would form until it had pushed the Fermi level back.", "The size correction reaches 2.3 eV in the first supercell, so the energy at a charge of +6 and +5 is less sure. In such a compound of Nb, HSE06's gap may be too wide as well as too narrow, and the levels' depths err with it. The edges' error also passes into the formation energies of charged states, and of those with a shallow or localised carrier.", "The chemical potentials rest on energies at 0 K in r²SCAN, by our DFT code, of the elements, the host and any competing phases, each relaxed within its symmetry and searched for lower magnetic states in small cells. Those phases were picked from lists of known and predicted crystals by earlier calculations and learned potentials' estimates, so one may have been missed. Unmeasured cells that seem to be only the host with a little of the guest weren't counted.", "The potentials depend on a compound of which our lists have no measured structure. If it isn't really so stable, the defect would usually cost less.", "Between the charges 0 and −1 this Se's Bader charge changes by only 0.03 e, so the carriers that make that difference probably lie mostly on the host's atoms."], "on HSE06": ["Our DFT code then relaxed the perfect cell and eight of the defect's structures in HSE06, on the same lattice. The perfect cell's atoms moved by up to 0.06 Å, which gained 0.96 eV, and the defect's structures were given the same moves beforehand. The valence-band top and the gap of 5.13 eV are HSE06's by our DFT code for the crystal's own cell, whose atoms were relaxed likewise, but on a k-mesh and with its symmetry kept. That widened the gap by 0.10 eV.", "The study in r²SCAN has these doubts. At a charge of −1, but for the move of the conduction-band bottom to HSE06's, electrons are bound hardly more deeply than in the perfect crystal, if at all, and may lie on the host. So that charge isn't counted. Whether a charge more negative than 0 is stable isn't known, since that turns on an energy that this method can't give. The hybrid started only from what was supplied, and from that study's structures, so a level beside a charge of −1 isn't settled here either.", "A carrier is widely spread in the hybrid. Such an electron's level is less sure. The levels beside a charge of −1 aren't settled.", "A charge of −1 isn't counted, since its last carriers are probably the band's own, which only so small a cell holds near the defect.", "At each structure's end our DFT code searched for a lower electronic state, with the net spin free. The atoms were held in that search, so it can miss a state that is lower only once they have moved. For the states that count it found none more than 0.03 eV lower.", "Last, this hybrid relaxed the defect straight from each supplied structure. At +6 and +5 that gave the state that counts, whose gain on relaxing is from there.", "With r²SCAN, VASP also relaxed the states that are stable or nearly so in a larger supercell, of 190 atoms whose images lie 13.7 Å apart, and corrected them likewise. That changed their energies by +0.47 eV at +6, +0.15 eV at +5, +0.18 eV at +4, +0.09 eV at +3, +0.05 eV at +2, −0.02 eV at +1, −0.08 eV at 0 and −0.09 eV at −1. HSE06 wasn't run in that cell, and its energies at those charges are given the same changes. A still larger cell might move a level by up to as much again, either way. Any other charge takes the change of the nearest one that was repeated.", "As the Fermi level rises through the gap, the defect's charge seems to go from +6 to +4, then +2, then 0, then −1. (+6/+4) lies 2.45 eV above the valence-band top and 2.68 eV below the conduction-band bottom. It takes more than one electron at once (negative U), and there the charge +5 lies 0.83 eV higher. (+4/+2) lies 2.49 eV above the valence-band top and 2.64 eV below the conduction-band bottom. It takes more than one electron at once (negative U), and there the charge +3 lies 0.65 eV higher. (+2/0) lies 3.00 eV above the valence-band top and 2.13 eV below the conduction-band bottom. It takes more than one electron at once (negative U), and there the charge +1 lies 0.26 eV higher. (0/−1) isn't settled, and came out 4.77 eV above the valence-band top and 0.36 eV below the conduction-band bottom.", "Counting from the valence-band top, the study from r²SCAN's energies, in HSE06's gap of 5.03 eV on r²SCAN's structure, has (+6/+4) at 2.34 eV; (+4/+2) at 2.36 eV; (+2/0) at 2.85 eV; (0/−1) at 4.82 eV. Not all of that study's levels are settled.", "At a charge of 0, it has 2 Li at 2.27 to 2.46 Å and 2 Nb at 2.39 to 2.49 Å, where O had 2 Nb at 1.84 to 2.14 Å and 2 Li at 2.09 to 2.26 Å, and lies 0.4 Å off the site. At a charge of −1, with one unpaired electron and 79% of the atoms' spin on six Nb, it has 2 Li at 2.26 to 2.49 Å and 2 Nb at 2.42 to 2.49 Å, where O had 2 Nb at 1.84 to 2.14 Å and 2 Li at 2.09 to 2.26 Å, and lies 0.5 Å off the site. At a charge of +2, it has 1 O at 1.83 Å and 1 Li at 2.28 Å, where O had 2 Nb at 1.84 to 2.14 Å and 1 Li at 2.09 Å (of which 2 Nb are now 2.57 to 2.70 Å away), and lies 0.7 Å off the site. At a charge of +4, it has 2 O at 1.78 Å, where O had 2 Nb at 1.84 to 2.14 Å and 1 Li at 2.09 Å (of which 1 Li is now 3.75 Å away and 2 Nb are now 2.72 to 2.88 Å away), and lies 1.6 Å off the site, and one Li atom has moved 1.6 Å away from the defect's site.", "The defect's own relaxation in HSE06 gained 0.41 eV at +6, 0.18 eV at +5, 0.15 eV at +4, 0.11 eV at +3, 0.11 eV at +2, 0.06 eV at +1, 0.07 eV at 0 and 0.07 eV at −1. At a charge of −1 a carrier has a wide orbital, which in so small a cell gains up to 0.15 eV too much by exchange with itself, so it may be bound that much less.", "The following capture's numbers are only for information, and aren't settled, since one of its two states isn't counted as stable. At a charge of 0 the defect can capture a hole from the valence-band top, which frees 2.75 eV. Of that relaxation, 0.37 eV is the correction for the cell's size, mostly for the ions' polarisation beyond it. The motion and its forces are only those within the cell. By the forces that set off that motion, the phonons' mean energy is 59 meV, and so the Huang–Rhys factor is 18. That makes the band 0.59 eV wide at half its height in the cold, and 0.65 eV at 300 K. The two states' parabolas cross 0.68 eV up, which is the classical barrier to capture without light. Any error in HSE06's gap passes into these energies. This capture is at the level (+1/0), 2.75 eV above the valence-band top and 2.38 eV below the conduction-band bottom. That isn't among the levels above, since the state at a charge of +1 misses being stable by 0.26 eV where it comes nearest. In that state, with one unpaired electron and 65% of the atoms' spin on one Se, it has 2 Li at 2.26 to 2.65 Å, 2 Nb at 2.52 to 2.58 Å and 1 O at 2.74 Å, where O had 2 Nb at 1.84 to 2.14 Å and 2 Li at 2.09 to 2.26 Å, and lies 0.5 Å off the site.", "At a charge of +6 the correction for the cell's size is 1.1 eV. It takes the charge as a point, and hasn't been tested here at so high a charge, so what rests on that state is less sure than usual. The study stops at a charge of +6, though the defect may have more electrons to lose. So a level may be missing where the Fermi level is low.", "In such a compound of Nb, HSE06's gap may be too wide as well as too narrow, and the levels' depths err with it."], "on DD-RSH-CAM": ["Our DFT code then relaxed the perfect cell and eight of the defect's structures in DD-RSH-CAM, on the same lattice. The valence-band top and the gap of 6.19 eV are DD-RSH-CAM's by our DFT code for the crystal's own cell, whose atoms were relaxed likewise, but on a k-mesh and with its symmetry kept. That widened the gap by 0.16 eV. DD-RSH-CAM's share of exact exchange falls from 100% at short range to 20% at long range, which is the inverse of the crystal's electronic permittivity, and is half way between at 0.3 Å. Where a band edge is made of d levels whose shell isn't full, DD-RSH-CAM's gap can be far too wide: by 1 to 3 eV in the monoxides from MnO to NiO (Liu et al., 2020, J. Phys.: Condens. Matter 32, 015502). In our tests it is 0.7 eV too wide in TiO₂, whose shell is empty, and in LiCoO₂, whose cobalt has no moment, it is 6.5 eV where HSE06 gives 4.2.", "The study in r²SCAN has these doubts. At a charge of −1, but for the move of the conduction-band bottom to HSE06's, electrons are bound hardly more deeply than in the perfect crystal, if at all, and may lie on the host. So that charge isn't counted. Whether a charge more negative than 0 is stable isn't known, since that turns on an energy that this method can't give. The hybrid started only from what was supplied, and from that study's structures, so a level beside a charge of −1 isn't settled here either.", "A carrier that is widely spread in r²SCAN isn't shown to be localised in the hybrid. Such an electron's level is less sure. The levels beside a charge of −1 aren't settled.", "A charge of −1 isn't counted, since its last carriers may belong to the host, and stay near the defect only in so small a cell. But it may be a real state of the defect.", "At each structure's end our DFT code searched for a lower electronic state, with the net spin free. The atoms were held in that search, so it can miss a state that is lower only once they have moved. For the states that count it found none more than 0.03 eV lower.", "Last, this hybrid relaxed the defect straight from each supplied structure. At +6 and +5 that gave the state that counts, whose gain on relaxing is from there.", "With r²SCAN, VASP also relaxed the states that are stable or nearly so in a larger supercell, of 190 atoms whose images lie 13.7 Å apart, and corrected them likewise. That changed their energies by +0.47 eV at +6, +0.15 eV at +5, +0.18 eV at +4, +0.09 eV at +3, +0.05 eV at +2, −0.02 eV at +1, −0.08 eV at 0 and −0.09 eV at −1. DD-RSH-CAM wasn't run in that cell, and its energies at those charges are given the same changes. A still larger cell might move a level by up to as much again, either way. Any other charge takes the change of the nearest one that was repeated.", "As the Fermi level rises through the gap, the defect's charge seems to go from +6 to +4, then +2, then 0, then −1. (+6/+4) lies 3.21 eV above the valence-band top and 2.99 eV below the conduction-band bottom. It takes more than one electron at once (negative U), and there the charge +5 lies 1.01 eV higher. (+4/+2) lies 3.24 eV above the valence-band top and 2.95 eV below the conduction-band bottom. It takes more than one electron at once (negative U), and there the charge +3 lies 0.71 eV higher. (+2/0) lies 3.72 eV above the valence-band top and 2.48 eV below the conduction-band bottom. It takes more than one electron at once (negative U), and there the charge +1 lies 0.30 eV higher. (0/−1) isn't settled, and came out 5.54 eV above the valence-band top and 0.66 eV below the conduction-band bottom.", "Counting from the valence-band top, the study from r²SCAN's energies, in HSE06's gap of 5.0 eV, has (+6/+4) at 2.34 eV; (+4/+2) at 2.36 eV; (+2/0) at 2.85 eV; (0/−1) at 4.82 eV. That puts (+6/+4) 2.69 eV, (+4/+2) 2.67 eV, (+2/0) 2.18 eV and (0/−1) 0.21 eV below HSE06's conduction-band bottom. Not all of that study's levels are settled.", "At a charge of 0, it has 2 Li at 2.28 to 2.46 Å and 2 Nb at 2.42 to 2.48 Å, where O had 2 Nb at 1.83 to 2.13 Å and 2 Li at 2.10 to 2.27 Å, and lies 0.4 Å off the site. At a charge of −1, with one unpaired electron and 81% of the atoms' spin on six Nb, it has 2 Li at 2.27 to 2.49 Å and 2 Nb at 2.43 to 2.48 Å, where O had 2 Nb at 1.83 to 2.13 Å and 2 Li at 2.10 to 2.27 Å, and lies 0.5 Å off the site. At a charge of +2, it has 1 O at 1.80 Å and 1 Li at 2.28 Å, where O had 2 Nb at 1.83 to 2.13 Å and 1 Li at 2.10 Å (of which 2 Nb are now 2.58 to 2.72 Å away), and lies 0.8 Å off the site, and one O atom has moved 0.7 Å towards the defect's site.", "The defect's own relaxation in DD-RSH-CAM gained 0.81 eV at +6, 0.43 eV at +5, 0.31 eV at +4, 0.24 eV at +3, 0.22 eV at +2, 0.13 eV at +1, 0.13 eV at 0 and 0.14 eV at −1.", "The following capture's numbers are only for information, and aren't settled, since one of its two states isn't counted as stable. At a charge of 0 the defect can capture a hole from the valence-band top, which frees 3.41 eV. The atoms then move, by 2.6 amu^½ Å in mass-weighted distance, and give 1.05 eV to phonons, so the emission peaks at 2.36 eV. Of that relaxation, 0.37 eV is the correction for the cell's size, mostly for the ions' polarisation beyond it. The motion and its forces are only those within the cell. By the forces that set off that motion, the phonons' mean energy is 61 meV, and so the Huang–Rhys factor is 17. That makes the band 0.60 eV wide at half its height in the cold, and 0.66 eV at 300 K. The two states' parabolas cross 1.3 eV up, which is the classical barrier to capture without light. Any error in DD-RSH-CAM's gap passes into these energies. This capture is at the level (+1/0), 3.41 eV above the valence-band top and 2.78 eV below the conduction-band bottom. That isn't among the levels above, since the state at a charge of +1 misses being stable by 0.30 eV where it comes nearest. In that state, with one unpaired electron and 67% of the atoms' spin on one Se, it has 2 Li at 2.27 to 2.68 Å, 2 Nb at 2.53 to 2.57 Å and 1 O at 2.75 Å, where O had 2 Nb at 1.83 to 2.13 Å and 2 Li at 2.10 to 2.27 Å, and lies 0.5 Å off the site, and one Li atom has moved 0.7 Å away from the defect's site.", "At a charge of +6 the correction for the cell's size is 1.1 eV. It takes the charge as a point, and hasn't been tested here at so high a charge, so what rests on that state is less sure than usual. The study stops at a charge of +6, though the defect may have more electrons to lose. So a level may be missing where the Fermi level is low."]}, "run_times": ["HSE06 single point, with a search for lower states, in our DFT code, 2 runs (80 atoms): 359 to 791 s each on 8 vCPUs (AMD EPYC, Intel Xeon).", "HSE06 relaxation, with a search for lower states, in our DFT code, 9 runs (80 atoms): 281 to 3,347 s each on 8 vCPUs (AMD EPYC, Intel Xeon).", "HSE06 band edges of the host in our DFT code (10 atoms): 14 s on 16 vCPUs (AMD EPYC).", "HSE06 relaxation of the host's own cell in our DFT code (10 atoms): 31 s on 8 vCPUs (AMD EPYC).", "HSE06 band edges of the host in our DFT code (10 atoms): 104 s on 8 vCPUs (Intel Xeon).", "DD-RSH-CAM single point, with a search for lower states, in our DFT code, 2 runs (80 atoms): 384 to 797 s each on 8 vCPUs (AMD EPYC, Intel Xeon).", "DD-RSH-CAM relaxation, with a search for lower states, in our DFT code, 9 runs (80 atoms): 386 to 3,531 s each on 8 vCPUs (AMD EPYC, Intel Xeon).", "DD-RSH-CAM band edges of the host in our DFT code (10 atoms): 30 s on 16 vCPUs (AMD EPYC).", "DD-RSH-CAM relaxation of the host's own cell in our DFT code (10 atoms): 57 s on 8 vCPUs (AMD EPYC).", "DD-RSH-CAM band edges of the host in our DFT code (10 atoms): 84 s on 8 vCPUs (Intel Xeon).", "HSE06 single point of a reference in our DFT code, 2 runs (2 to 3 atoms): 10 to 26 s each on 8 vCPUs (AMD EPYC).", "r²SCAN single point, with a search for lower states, in our DFT code, 6 runs (80 atoms): 29 to 181 s each on 8 vCPUs (AMD EPYC, Intel Xeon).", "r²SCAN single point of a reference in our DFT code, 2 runs (2 to 3 atoms): 4 to 9 s each on 8 vCPUs (AMD EPYC).", "G₀W₀ of the host in our DFT code (10 atoms): 11 s on 16 vCPUs (AMD EPYC).", "G₀W₀ of a doped supercell in our DFT code, 2 runs (80 atoms): 115 to 120 s each on 16 vCPUs (Intel Xeon)."]}